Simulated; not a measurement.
{"formula": "Ba2MgBiAs", "space_group": "Cmc2_1", "property": "refractive index and optical absorption", "method": {"name": "r²SCAN with spin–orbit coupling, by independent particles, with the shift that would give HSE06's gap without the coupling, and without excitons, local fields or phonons", "program": "dft", "known_error": "In our tests it missed 15 measured gaps of compounds of Tl, Pb or Bi by 0.4 eV on average, mostly too low, and eight refractive indices were 4% too high."}, "notes": ["Each transition is smeared by 0.1 eV, which limits how well an onset is placed.", "The remaining notes are on the crystal's structure and ground state.", "The ground state's two gaps alone don't show whether spin–orbit coupling has inverted the bands.", "Without spin–orbit coupling, the gap in r²SCAN+rVV10 of a compound of Pb, Bi or Po can be far wider than the real one, as it is in PbTe and Bi₂Te₃.", "With spin–orbit coupling a gap in r²SCAN+rVV10 is usually too narrow, unless the bands are inverted, so it needn't be nearer the real one than the gap without."], "caution": "Some of these results are doubtful; see the notes after them.", "values": {"refractive_index_at_long_wavelengths": 3.17, "electronic_permittivity": 10.1, "refractive_index_at_589_nm": 3.7, "refractive_index_at_589_nm_by_polarisation": {"along a": 3.52, "along b": 3.78, "along c": 3.8}, "birefringence_at_long_wavelengths": 0.087, "birefringence_at_589_nm": 0.278, "abbe_number": null, "onset_of_direct_absorption_at_1_per_μm_eV": 0.73, "onset_above_band_gap_eV": 0.16, "onset_of_direct_absorption_at_10_per_μm_eV": 1.81, "direct_absorption_at_589_nm_per_μm": 20, "efficiency_of_an_ideal_solar_cell_0.5_μm_thick_by_direct_absorption_percent": 16.2}, "structure": {"cell": {"a": 4.736, "b": 17.723, "c": 8.577}, "sites": [["Ba", "4a", 0, 0.041, 0], ["Ba", "4a", 0, 0.2171, 0.3622], ["Mg", "4a", 0, 0.404, 0.153], ["Bi", "4a", 0, 0.4322, 0.7996], ["As", "4a", 0, 0.1644, 0.726]], "relaxed_in": "r²SCAN+rVV10", "starting_structure": "a calculated one from the Open Quantum Materials Database"}, "ground_state": {"method": "r²SCAN+rVV10", "program": "dft", "energy_above_hull_meV_per_atom": 23, "magnetic_order": "none"}, "notes_on_the_results": {"notes": ["Every transition is moved up by 0.11 eV, which without the coupling would make the least direct gap 0.78 eV, as in HSE06. The coupling narrows r²SCAN's least direct gap by 0.19 eV, to 0.48 eV, which the shift makes 0.59 eV. It narrows r²SCAN's band gap by 0.20 eV, and the same change turns the 0.78 eV in HSE06 into 0.58 eV.", "Some polarisation reaches 1 per μm at 0.70 eV, and at 0.90 eV all of them do, a spread of 0.20 eV. By axis, it is first reached at 0.70 eV along a, 0.90 eV along b and 0.74 eV along c.", "Up to 8 eV, the mean ε₂, smoothed, has a peak of 11 at 3.4 eV.", "Light of 589 nm lies above the direct gap, so the index there is the real part of a complex one, which we haven't tested and which can change fast with the wavelength. The mean index doesn't rise from 656 nm to 486, where it is 3.67 and 3.49, so it has no Abbe number.", "Sunlight (AM1.5G) offers 63.4 mA/cm² above the band gap of 0.58 eV, of which a film 500 nm thick on a mirror, with no reflection at its front, absorbs 57.0. With only the radiative loss of a perfect absorber with that gap, a film's efficiency would be 16.2%.", "Without the coupling, by the same functional and shift, absorption would reach 1 per μm at 1.08 eV, which is 0.30 eV above its band gap of 0.78 eV; the spread between polarisations would be 0.29 eV; at 589 nm the absorption would be 14 per μm and the index 3.86; a film's efficiency would be 20.9%.", "The coupling could be strong enough here to have inverted the bands, which this crystal's symmetry wouldn't show. If it has, this isn't an ordinary insulator's spectrum."]}, "run_times": {"this_property": ["r²SCAN single point, 2 runs (10 atoms): 14 s (24 k-points) and 30 s (144 k-points) on 4 vCPUs (AMD EPYC).", "r²SCAN single point with band energies (10 atoms, 80 k-points, bands at 102 k-points): 15 s on 16 vCPUs (AMD EPYC).", "r²SCAN single point with band energies (10 atoms, 80 k-points, bands at 11 k-points): 26 s on 4 vCPUs (AMD EPYC).", "HSE06 single point with band energies (10 atoms, 48 k-points, bands at 3 k-points): 38 s on 16 vCPUs (AMD EPYC).", "r²SCAN+SOC single point with band energies (10 atoms, 48 k-points, with a search for the band edges over many further k-points): 38 s on 16 vCPUs (AMD EPYC).", "r²SCAN+SOC ground state and band symmetries (10 atoms, 144 k-points): 1.9 min on 16 vCPUs (AMD EPYC).", "r²SCAN+SOC single point with independent-particle optics (10 atoms, 80 k-points, 2,160-point k-mesh for the optics, 164 empty bands): 43 min on 32 vCPUs (AMD EPYC).", "r²SCAN single point with independent-particle optics (10 atoms, 80 k-points, 2,160-point k-mesh for the optics, 82 empty bands): 6.2 min on 16 vCPUs (AMD EPYC).", "r²SCAN single point with independent-particle optics (10 atoms, 80 k-points, 82 empty bands): 14 min on 4 vCPUs (AMD EPYC).", "Together these used 26 vCPU-hours."]}}